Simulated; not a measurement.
{"formula": "Cs2FeCrS4", "space_group": "Fddd", "property": "band gap", "method": {"name": "HSE06, without phonons or spin–orbit coupling", "program": "dft", "known_error": "In our tests on 44 magnetic insulators of 3d metals, HSE06 missed the measured gap, mostly an edge of absorption, by 0.7 eV on average, and was usually too wide."}, "notes": ["HSE06's band edges were sought on its k-mesh, at points where the ground state's bands lie at or near their edges, and where its own levels pointed to a narrower gap. So a place that symmetry doesn't fix is usually taken from those bands, and is only rough.", "HSE06 can open a false gap in a magnetic chalcogenide, pnictide or intermetallic compound of V, Cr, Fe, Co or Ni that is really a metal, or make a real gap far too wide: in one of our tests three times the measured one.", "Coordinates of k are in the reciprocal axes of the conventional cell.", "The remaining notes are on the crystal's structure and ground state.", "r²SCAN's large moments can open a gap in a chalcogenide or pnictide of Fe, Co or Ni that is really a metal, as FeSe is, though a real gap may also be over twice as wide.", "r²SCAN+rVV10 can choose the wrong magnetic order, or give one to a crystal that really has none."], "caution": "The crystal's structure or ground state is in some doubt; see the notes after the results.", "values": {"band_gap_eV": 1.91, "gap_type": "indirect", "valence_top_at": "near k = (0.48, 0.01, 0.01)", "conduction_bottom_at": "zone-boundary point k = (0, 1, 0)", "least_direct_gap_eV": 2.04, "least_direct_gap_at": "near k = (0.48, 0.01, 0.01)"}, "structure": {"origin_choice": 2, "cell": {"a": 5.557, "b": 13.699, "c": 24.361}, "sites": [["Cs", "16g", 0.125, 0.125, 0.4483], ["Fe", "8a", 0.125, 0.125, 0.125], ["Cr", "8b", 0.125, 0.125, 0.625], ["S", "32h", 0.1177, 0.285, 0.9251]], "relaxed_in": "r²SCAN+rVV10", "starting_structure": "a calculated one from the Alexandria database"}, "ground_state": {"method": "r²SCAN+rVV10", "program": "dft", "energy_above_hull_meV_per_atom": 12, "band_gap_eV": 0.69, "magnetic_order": "antiferromagnetic", "kind_of_order_is_decided_in_this_method": false}, "notes_on_the_results": {"notes": ["The remaining notes are on the crystal's structure and ground state.", "The magnetic order is undecided, since the lowest states are too close to rank with confidence.", "The gap depends on the order: in r²SCAN+rVV10 and on the same k-points, another state, with a net moment of 2.0 μB per formula unit, has a gap that is 0.08 eV narrower."]}, "run_times": {"this_property": ["HSE06 single point with band energies (16 atoms, 24 k-points, bands at 2 k-points, spin-polarised): 84 s on 16 vCPUs (AMD EPYC)."]}}